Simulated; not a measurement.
{"formula": "BaAu3", "space_group": "R-3m", "property": "orbital make-up of the electronic states", "method": {"name": "r²SCAN, with Löwdin's projections of the states", "program": "our DFT code", "known_error": "In our tests on 61 crystals, our DFT code and VASP agreed within 0.05 eV on a centre and 1 point on a share nine times in ten, but another choice of orbitals often changes a share by 10 to 60% of itself, and typically moves a centre by 0.1 eV, or by 0.3 for an early metal's d and 0.7 for a metal's p."}, "notes": ["Our DFT code projects the states on free atoms' orbitals, made orthogonal by Löwdin's method, and our own script averages over energy, so counts and shares are approximate.", "A shell's centre is the mean energy of the middle 80% of its filled states, over all its element's atoms, and its marks are the means around their 10% and 90% points. Its count includes its share of the bonds, so a formally empty shell has one too.", "Energies are from the Fermi level, and states are counted down to −12 eV, or −17 for Ba 5p. A shell may have gaps between its marks, so its centre is a mean and needn't be a level. Weight in a distant band can pull a mark far out, and the centre too.", "Densities of states are of both spins, and are converged to about 5%, except beside narrow peaks and in dips. Those at the Fermi level are averaged over about 0.1 eV, so beside a steep edge they take in its tail.", "The empty d shell of Ba is projected on for the shares, and not for the counts.", "The d shell of Ba is wide enough to take in part of the neighbours' states, so its weight at the Fermi level can be too high.", "These states are calculated without spin–orbit coupling, which would split Au 5d and Ba 5p."], "caution": "Some of these results are doubtful; see the notes after them.", "structure": {"cell": {"a": 4.739, "c": 16.215}, "sites": [["Ba", "3a", 0, 0, 0], ["Au", "3b", 0, 0, 0.5], ["Au", "6c", 0, 0, 0.2053]], "relaxed_in": "r²SCAN", "starting_structure": "a calculated one from the Alexandria database"}, "values": {"filled_shells": {"Ba 5p": {"electrons_per_atom": 6.0, "centre_eV": -13.72, "lower_mark_eV": -13.8, "upper_mark_eV": -13.6}, "Au 5d": {"electrons_per_atom": 9.8, "centre_eV": -4.13, "lower_mark_eV": -5.7, "upper_mark_eV": -2.7}}, "states_at_the_fermi_level_per_eV_per_atom": 0.26, "mean_states_per_eV_per_atom_in_ranges_from_the_fermi_level": {"−1.5 to 0 eV": 0.36, "−0.3 to 0 eV": 0.31, "0 to 0.3 eV": 0.24, "0 to 1.5 eV": 0.39}, "shares_at_the_fermi_level_percent": {"Ba 5d": 34, "Au 5d": 19, "the rest": 48}, "states_at_the_fermi_level_per_eV_per_atom_of_its_element": {"Ba 5d": 0.35, "Au 5d": 0.066}}, "ground_state": {"method": "r²SCAN", "program": "our DFT code", "energy_above_hull_meV_per_atom": 47, "magnetic_order": "none"}, "notes_on_the_results": {"notes": ["Within 1.5 eV of the Fermi level the density of states, per eV and atom and averaged over about 0.1 eV, is highest (0.85) at the upper end of that range. Within 1.5 eV of the Fermi level it is lowest (0.22) at +0.60 eV.", "The rest of the states lies in shells that aren't named, such as most elements' outer s, or in no orbital, as between the atoms. At the Fermi level it is so large that the named shells are a poor description. Most metals' empty p shells aren't projected on, so their neighbours' counts and shares take in part of that weight.", "The remaining notes are on the crystal's structure and ground state.", "Another structure of this formula, one from Alexandria in space group Pnma, lies 18 meV per atom below the crystal."]}, "run_times": {"this_property": ["Our DFT code, r²SCAN single point with density of states, 2 runs (4 atoms, 9×9×9 k-mesh, 17×17×17 k-mesh for the density of states): 8 to 12 s each on 16 vCPUs.", "Of these, the runs added for the analysis of the shells (methods run: r²SCAN) used 3.2 vCPU-minutes.", "Of these, the runs added for the analysis of the Fermi level (methods run: r²SCAN) used 2.1 vCPU-minutes.", "A calculation may also rest on runs that weren't added for it."]}}